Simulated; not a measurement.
{"formula": "Na3Y2InO6", "space_group": "C2/m", "property": "band gap", "method": {"name": "HSE06, without phonons or spin–orbit coupling, but for the values that name the coupling", "program": "dft", "known_error": "In our tests on crystals other than halides to which it gave 4 to 6 eV, HSE06 missed 14 measured band gaps by 0.4 eV on average, nearly always too narrow, and 28 edges of absorption by as much, either way."}, "notes": ["Coordinates of k are in the reciprocal axes of the conventional cell."], "values": {"band_gap_eV": 4.76, "gap_type": "indirect", "valence_top_at": "zone-boundary point k = (0, 1, 0)", "conduction_bottom_at": "Γ", "least_direct_gap_eV": 4.9, "least_direct_gap_at": "Γ", "band_gap_with_spin_orbit_eV": 4.76}, "structure": {"cell": {"a": 5.789, "b": 10.032, "c": 5.829, "beta": 109.2}, "sites": [["Na", "2a", 0, 0, 0], ["Na", "4g", 0, 0.3392, 0], ["Y", "4h", 0, 0.167, 0.5], ["In", "2d", 0, 0.5, 0.5], ["O", "4i", 0.2441, 0, 0.7139], ["O", "8j", 0.2348, 0.3366, 0.7153]], "relaxed_in": "r²SCAN", "starting_structure": "a calculated one from the Alexandria database"}, "ground_state": {"method": "r²SCAN", "program": "dft", "energy_above_hull_meV_per_atom": 30, "band_gap_eV": 3.87, "magnetic_order": "none"}, "notes_on_the_results": {"notes": ["Spin–orbit coupling doesn't change the gap in r²SCAN on this structure, and so is taken not to change HSE06's."]}, "run_times": {"this_property": ["HSE06 single point with band energies (12 atoms, 36 k-points, bands at 4 k-points): 6 s on 16 vCPUs (AMD EPYC).", "r²SCAN+SOC single point with band energies (12 atoms, 4×4×4 k-mesh, with a search for the band edges over many further k-points): 11 s on 16 vCPUs (Intel Xeon).", "Together these used 4.5 vCPU-minutes.", "Of these, the runs added for a study of the band edges with spin–orbit coupling (methods run: r²SCAN+SOC) used 2.9 vCPU-minutes.", "A calculation may also rest on runs that weren't added for it."]}}